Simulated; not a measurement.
{"formula": "C10H8AuCl2N3O3", "space_group": "C2/c", "property": "refractive index and optical absorption", "method": {"name": "r²SCAN+rVV10 by independent particles, moved to HSE06's gap, without excitons, local fields, phonons or spin–orbit coupling", "program": "dft", "known_error": "In our tests on three crystals of molecules or rare-gas atoms the refractive index was 6 to 9% too high, partly because their relaxed cells are denser than the measured ones."}, "notes": ["The onsets rest on HSE06's gap, which is too narrow in such crystals, and leave out excitons, which lower a real edge and so take back much of that error, or reverse it. In our two tests, that gap lay 0.3 and 0.4 eV above the measured edge of absorption.", "Coordinates of k are in the reciprocal axes of the conventional cell."], "caution": "Some of these results are doubtful; see the notes after them.", "structure": {"cell": {"a": 6.747, "b": 13.879, "c": 12.63, "beta": 93.29}, "sites": [["Au", "4e", 0, 0.1701, 0.25], ["C", "8f", 0.0549, 0.0302, 0.8012], ["C", "8f", 0.1124, 0.1127, 0.8568], ["C", "8f", 0.203, 0.0675, 0.4353], ["C", "8f", 0.2155, 0.1033, 0.9545], ["C", "8f", 0.2382, 0.4875, 0.0054], ["O", "4e", 0, 0.5222, 0.25], ["O", "8f", 0.0928, 0.3421, 0.8233], ["N", "4e", 0, 0.6122, 0.25], ["N", "8f", 0.1006, 0.058, 0.3423], ["H", "8f", 0.0769, 0.1835, 0.8246], ["H", "8f", 0.1588, 0.4965, 0.9289], ["H", "8f", 0.2352, 0.1405, 0.461], ["H", "8f", 0.2395, 0.3337, -0.0003], ["Cl", "8f", 0.1211, 0.2878, 0.3615]], "relaxed_in": "r²SCAN+rVV10", "starting_structure": "a measured one from the Crystallography Open Database"}, "values": {"refractive_index_at_long_wavelengths": 1.91, "electronic_permittivity": 3.65, "refractive_index_at_589_nm": 1.98, "refractive_index_at_589_nm_by_polarisation": {"at 29° from a": 1.57, "along b": 2.13, "at 32° from c": 2.19}, "birefringence_at_long_wavelengths": 0.553, "birefringence_at_589_nm": 0.628, "abbe_number": null, "onset_of_direct_absorption_at_1_per_μm_eV": 2.7, "onset_above_band_gap_eV": 0.0, "onset_of_direct_absorption_at_10_per_μm_eV": 4.35, "direct_absorption_at_589_nm_per_μm": 0, "efficiency_of_an_ideal_solar_cell_0.5_μm_thick_by_direct_absorption_percent": 4.1}, "ground_state": {"method": "r²SCAN+rVV10", "program": "dft", "energy_above_hull_meV_per_atom": 420, "magnetic_order": "none"}, "notes_on_the_results": {"notes": ["Every transition is moved up by 1.40 eV, which makes the least direct gap 2.70 eV, as in HSE06. That is also its band gap, to within 0.02 eV.", "The transition across r²SCAN+rVV10's least direct gap, at the zone-boundary point k = (0, 1, 0), is weak: its Kane energy 2|p|²/m is 0.03 eV, as a mean over polarisations. That is summed over the 2 transitions within about 0.03 eV of the lowest. The first transition at that point whose mean Kane energy is 1 eV or more lies 1.90 eV higher.", "Some polarisation reaches 1 per μm at 2.70 eV, but from 2.94 to 3.97 eV none does, and only at 4.49 eV do they all. The first polarisation lies along b and the last at 27° from a, 90° apart. In between, the strongest absorption falls back to 0.00 per μm, at 3.07 eV.", "Up to 10 eV, the mean ε₂, smoothed by 0.1 eV, has peaks of 0.53 at 2.8 eV, 4.1 at 4.6 eV, 7.1 at 6.0 eV and 1.4 at 9.0 eV.", "The mean index rises by 0.0910 from 656 to 486 nm, for an Abbe number of 10.8, which doesn't count, since the crystal absorbs at or near those wavelengths.", "Sunlight (AM1.5G) offers 4.1 mA/cm² above the band gap of 2.69 eV, of which a film 500 nm thick on a mirror, with no reflection at its front, absorbs 1.9. With only the radiative loss of a perfect absorber with that gap, a film's efficiency would be 4.1%. That is as uncertain as the absorption near the edge.", "The shift exceeds the gap that it corrects, so the strength of the absorption near the edge is uncertain. Local fields, which are strong in a molecule or a molecular ion, would lower the index most along its bonds, and can halve the birefringence, though they hardly changed a carbonate's. If p, d or f levels of Au form a band edge, spin–orbit coupling mixes them, which can brighten a weak or forbidden transition, though not one that parity forbids, and can shrink the spread between polarisations.", "Spin–orbit coupling, which is left out, widens the least direct gap by 0.06 eV, and may move the onsets by as much.", "A weaker band lies below the main absorption, and the onset at 1 per μm may be either's.", "The remaining notes are on the crystal's structure and ground state.", "Its volume ends 6% smaller than in the measured structure from which it began. The calculation leaves out thermal and zero-point expansion.", "In our tests on crystals of molecules, so narrow a gap in r²SCAN+rVV10 was typically 25 to 40% narrower than HSE06's."]}, "run_times": {"this_property": ["HSE06 single point with band energies (54 atoms, 30 k-points, bands at 5 k-points): 97 s on 32 vCPUs (Intel Xeon).", "r²SCAN+rVV10 single point with independent-particle optics (54 atoms, 40 k-points, 20-point k-mesh for the optics, 252 bands, k·p interpolation between the k-points): 94 s on 16 vCPUs (Intel Xeon).", "r²SCAN+rVV10 single point with independent-particle optics (54 atoms, 40 k-points, 1 k-point for the optics, 66 empty bands): 52 s on 16 vCPUs (Intel Xeon).", "Together these used 91 vCPU-minutes."]}}